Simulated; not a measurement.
{"formula": "Cd3BeTe4", "space_group": "I-42m", "property": "point defect", "of": {"defect": "interstitial H"}, "method": {"name": "r²SCAN+rVV10 supercell at one k-point, searched from several starting structures in PBEsol, corrected for its size, and set against HSE06's band edges", "program": "VASP 6.6.1, with our DFT code for the band edges and the permittivity, and pydefect 0.10.1 for the correction", "known_error": "Hydrogen's levels were 0.07 eV from measured ones on average in eight semiconductors; formation energies were 0.5 eV off for Schottky and Frenkel pairs, nearly all in halides, and a like calculation of neutral oxygen vacancies was 0.8 eV off."}, "notes": ["Charges from +1 to −1 were calculated, in a supercell of 48 atoms whose images lie 11.8 Å apart. There, at one mean-value k-point, away from Γ, VASP relaxed ten defect structures with PBEsol, and then, with r²SCAN+rVV10, the best at each charge that the defect held. A relaxation stops, often at its first step in the second functional, once it is predicted to gain under 4 meV more in the first or 8 meV in the second, and that gain is counted. One that runs out of steps may have up to 50 meV left. The size correction (after Kumagai and Oba) uses a static permittivity of 10.1 to 10.4 by axis.", "H₂ is taken as no richer than at 1000 K and 1 bar, and all else is at 0 K.", "Only its likeliest places were calculated, so a lower one may have been missed. Only the nearest neighbours are listed, so longer bonds may be left out.", "The remaining notes are on the crystal's structure and ground state.", "The gap in r²SCAN+rVV10 is typically 20 to 30% too narrow, by our tests.", "With spin–orbit coupling a gap in r²SCAN+rVV10 is usually too narrow, so it needn't be nearer the real one than the gap without."], "values": {"host_band_gap_eV": 2.07, "stable_charges": [1, -1], "transition_levels": [{"charges": "+1/-1", "above_valence_band_eV": 0.84, "below_conduction_band_eV": 1.23}], "formation_energy_with_fermi_level_at_valence_band_top_eV": {"+1": 1.2, "0": 2.48, "-1": 2.87}, "formation_energy_with_fermi_level_in_mid_gap_eV": 1.84, "growth_for_these_energies": {"favours_the_defect": "most", "chemical_potentials_from_elements_at_0_K_eV": {"H": -0.71}, "in_equilibrium_with": ["H₂ gas at 1000 K and 1 bar"]}, "capture_of_a_carrier": {"charge_before": 0, "captures": "hole", "zero_phonon_line_eV": 1.29, "relaxation_energy_eV": 0.69, "mean_phonon_energy_meV": 128, "huang_rhys_factor": null, "classical_barrier_to_nonradiative_capture_eV": 0.13, "emission_peak_if_radiative_eV": null, "emission_width_at_300_K_eV": null}}, "structure": {"cell": {"a": 6.305, "c": 12.496}, "sites": [["Cd", "2a", 0, 0, 0], ["Cd", "4d", 0, 0.5, 0.25], ["Be", "2b", 0, 0, 0.5], ["Te", "8i", 0.2248, 0.2248, 0.3857]], "relaxed_in": "r²SCAN+rVV10", "starting_structure": "a calculated one from the Alexandria database"}, "ground_state": {"method": "r²SCAN+rVV10", "program": "our DFT code", "energy_above_hull_meV_per_atom": 15, "magnetic_order": "none"}, "notes_on_the_results": {"notes": ["Aligned by the mean electrostatic potential, HSE06's valence-band top lies 0.23 eV below r²SCAN+rVV10's, and its conduction-band bottom 0.16 eV above r²SCAN+rVV10's, whose gap is 1.67 eV with the supercell's settings. These values leave out spin–orbit coupling, which narrows the ground state's gap by 0.27 eV. Unless it is said below, a deep level stays put while those edges move, so its depth changes by that edge's shift.", "The level (+1/−1) takes more than one electron at once (negative U), and there the charge 0 lies 0.45 eV higher.", "At a charge of +1, it has 1 Te at 1.70 Å and 1 Be at 1.91 Å. At a charge of −1, it has 1 Be at 1.41 Å, and one Be atom has moved 1.4 Å towards it.", "At a charge of 0 the defect can capture a hole from the valence-band top, which frees 1.29 eV. The atoms then move, by 4.4 amu^½ Å in mass-weighted distance, and give 0.69 eV to phonons, so the emission peaks at 0.60 eV. Of that relaxation, 0.04 eV is the correction for the cell's size, mostly for the ions' polarisation beyond it. The motion and its forces are only those within the cell. By the forces that set off that motion, the phonons' mean energy is 128 meV, and so the Huang–Rhys factor is 5.4. That makes the band 0.70 eV wide at half its height in the cold, and 0.70 eV at 300 K. The two states' parabolas cross 0.13 eV up, which is the classical barrier to capture without light. Any error in HSE06's gap passes into these energies. This capture is at the level (+1/0), 1.29 eV above the valence-band top and 0.78 eV below the conduction-band bottom. That isn't among the levels above, since the state at a charge of 0 misses being stable by 0.45 eV where it comes nearest. In that state, with one unpaired electron and 70% of the atoms' spin on one Te and one Be, it has 1 Be at 1.46 Å. Stiff modes rule the phonons' mean energy, and far softer ones the atoms' motion, so that Huang–Rhys factor can't be trusted. By these energies so much of what the capture frees goes to phonons that it would hardly give light, so its peak and width are only for information. In our tests in GaN, this method's emission peaks were 0.15 to 0.9 eV too low."]}, "run_times": {"this_property": ["Our DFT code, r²SCAN single point, 2 runs (8 atoms): 8 s (36 k-points) and 11 s (147 k-points) on 4 vCPUs (AMD EPYC).", "Our DFT code, r²SCAN single point with band energies, 2 runs (8 atoms, 36 k-points): 7 s (bands at 3 k-points) and 16 s (bands at 39 k-points) on 4 vCPUs (AMD EPYC).", "Our DFT code, HSE06 single point with band energies (8 atoms, 75 k-points, bands at 2 k-points): 69 s on 16 vCPUs (AMD EPYC).", "Our DFT code, r²SCAN single point with band energies (8 atoms, 75 k-points, bands at 4 k-points): 9 s on 4 vCPUs (AMD EPYC).", "Our DFT code, r²SCAN DFPT Γ-point phonons, permittivity and Born charges with their ground state (8 atoms, 75 k-points, 6×6×6 k-mesh for the density and further k-points of its own for the field's response): 51 s on 16 vCPUs (AMD EPYC).", "pydefect, finite-size charge corrections, 12 runs: 2 to 3 s each on 4 vCPUs (AMD EPYC), summing to 25 s.", "Its runs, timed or not, include those on the perfect crystal, and any on an element, but not those behind its hull of competing phases."]}}